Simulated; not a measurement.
{"formula": "Lu4Os7Ge6", "space_group": "Im-3m", "property": "plasma frequency and Fermi velocity", "method": {"name": "r²SCAN", "program": "The DFT code and BoltzTraP2 26.3.1", "known_error": "In our tests on 28 metals, its plasma frequencies missed the measured ones by 13% in the median and were mostly too high, most of all in the magnets Fe and FeSn, at 1.7 and 2.6 times the measured."}, "notes": ["BoltzTraP2 interpolated the bands from 511 irreducible k-points. The sums over the Fermi surface are at 300 K, without spin–orbit coupling. The plasma frequency is Drude's, unscreened. All electrons are taken to have one mean free path λ, which isn't calculated. Correlations that make electrons heavier are left out.", "These are the figures of the magnetic order that is given, and can change much with that order."], "caution": "The crystal's structure or ground state is in some doubt; see the notes after the results.", "structure": {"cell": {"a": 8.252}, "sites": [["Lu", "8c", 0.25, 0.25, 0.25], ["Os", "2a", 0, 0, 0], ["Os", "12d", 0.25, 0, 0.5], ["Ge", "12e", 0.3096, 0, 0]], "relaxed_in": "r²SCAN", "starting_structure": "a calculated one from the Materials Project"}, "values": {"plasma_frequency_eV": 2.5, "rms_fermi_velocity_1e5_m_per_s": 2.08, "resistivity_times_mean_free_path_1e-16_ohm_m2": 18.9, "spin_polarisation_of_current_percent": -11}, "ground_state": {"method": "r²SCAN", "program": "dft", "energy_above_hull_meV_per_atom": 16, "magnetic_order": "ferromagnetic", "kind_of_order_is_decided_in_this_method": false}, "notes_on_the_results": {"notes": ["The mean plasma frequency is 1.67 eV for the majority spin and 1.86 eV for the minority spin, which add in squares. In these sums the two spins have 0.40 and 0.52 states per eV and atom, with root-mean-square velocities of 2.10 and 2.05 × 10⁵ m/s. With one relaxation time, the current's spin polarisation is 11%, in favour of the minority spin.", "The remaining notes are on the crystal's structure and ground state.", "The magnetic order is undecided, since the lowest states are too close to rank with confidence. DFT often gives a metal weak moments that the real one lacks, so this one's may not be real.", "The moments vanish in a run with spin–orbit coupling, so the magnetic order that is given may exist only without it."]}, "run_times": {"this_property": ["r²SCAN single point with band energies, 14 runs (17 atoms, 7×7×7 k-mesh, spin-polarised): from 19 s (bands at 20 k-points) to 75 s (bands at 160 k-points) on 16 vCPUs (AMD EPYC), summing to 13 min.", "BoltzTraP2, band interpolation and Boltzmann transport, 5 runs (17 atoms): from 5 s (20 bands, 20 irreducible k-points) to 18 s (20 bands, 511 irreducible k-points) on 4 vCPUs, summing to 44 s.", "Together these used 3.5 vCPU-hours."]}}